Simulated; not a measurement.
{"formula": "K2Zn3SiAs4", "space_group": "C222", "property": "orbital make-up of the electronic states", "method": {"name": "r²SCAN, with Löwdin's projections of the states", "program": "our DFT code", "known_error": "In our tests on 61 crystals, our DFT code and VASP agreed within 0.05 eV on a centre and 1 point on a share nine times in ten, but another choice of orbitals often changes a share by 10 to 60% of itself, and typically moves a centre by 0.1 eV, or by 0.3 for an early metal's d and 0.7 for a metal's p."}, "notes": ["Our DFT code projects the states on free atoms' orbitals, made orthogonal by Löwdin's method, and our own script averages over energy, so counts and shares are approximate.", "A shell's centre is the mean energy of the middle 80% of its filled states, over all its element's atoms, and its marks are the means around their 10% and 90% points. Its count includes its share of the bonds, so a formally empty shell has one too.", "In our tests against measurement (in arXiv:1505.05245 and arXiv:2007.11150), r²SCAN put the d states of Zn and Cd 1.6 to 3.2 eV too high.", "Energies are from the valence-band top, and states are counted down to −17 eV. A shell may have gaps between its marks, so its centre is a mean and needn't be a level. Weight in a distant band can pull a mark far out, and the centre too.", "The shares of the highest filled and the lowest empty state are means over any states that are degenerate with them. Those within 0.3 eV can differ, since a flatter band nearby can outweigh that state."], "caution": "Some of these results are doubtful; see the notes after them.", "values": {"filled_shells": {"K 3p": {"electrons_per_atom": 6.0, "centre_eV": -14.67, "lower_mark_eV": -14.8, "upper_mark_eV": -14.6}, "Zn 3d": {"electrons_per_atom": 10.0, "centre_eV": -7.22, "lower_mark_eV": -7.6, "upper_mark_eV": -6.8}, "Si 3p": {"electrons_per_atom": 2.5, "centre_eV": null, "lower_mark_eV": null, "upper_mark_eV": -2.3}, "As 4s": {"electrons_per_atom": 1.8, "centre_eV": -10.31, "lower_mark_eV": -12.4, "upper_mark_eV": -4.8}, "As 4p": {"electrons_per_atom": 4.3, "centre_eV": -2.48, "lower_mark_eV": -5.8, "upper_mark_eV": -0.5}}, "shares_within_0.3_eV_of_the_valence_band_top_percent": {"As 4p": 91, "Zn 3d": 3, "the rest": 6}, "shares_within_0.3_eV_of_the_conduction_band_bottom_percent": {"As 4p": 16, "Si 3p": 1, "As 4s": 1, "Zn 3d": 1, "the rest": 81}, "shares_of_the_highest_filled_state_percent": {"As 4p": 93, "Zn 3d": 3, "the rest": 4}, "shares_of_the_lowest_empty_state_percent": {"As 4p": 12, "As 4s": 3, "Zn 3d": 1, "the rest": 85}}, "structure": {"cell": {"a": 5.713, "b": 14.348, "c": 5.692}, "sites": [["K", "4k", 0.25, 0.25, 0.2471], ["Zn", "2a", 0, 0, 0], ["Zn", "2b", 0, 0.5, 0], ["Zn", "2c", 0.5, 0, 0.5], ["Si", "2d", 0, 0, 0.5], ["As", "8l", 0.234, 0.1051, 0.7339]], "relaxed_in": "r²SCAN", "starting_structure": "a calculated one from the Materials Project"}, "ground_state": {"method": "r²SCAN", "program": "our DFT code", "energy_above_hull_meV_per_atom": 30, "magnetic_order": "none"}, "notes_on_the_results": {"notes": ["Part of Si 3p lies far down, among the s bands, which pull its lower mark down to −11.2 eV, and can pull its centre too, which comes out at −5.67 eV, so neither is given as a value.", "The highest energy at which K 3p holds most of the states is −14.58 eV, and the next band begins 1.45 eV above that.", "The rest of the states lies in shells that aren't named, such as most elements' outer s, or in no orbital, as between the atoms. At the conduction-band bottom it is so large that the named shells are a poor description. Most metals' empty p shells aren't projected on, so their neighbours' counts and shares take in part of that weight.", "The remaining notes are on the crystal's structure and ground state.", "At its size, the gap in r²SCAN is typically 20 to 40% too narrow, by our tests, and can be under half the real one."]}, "run_times": {"this_property": ["Our DFT code, r²SCAN single point with density of states (10 atoms, 180 k-points, 1,210-point k-mesh for the density of states): 59 s on 16 vCPUs (Intel Xeon)."]}}